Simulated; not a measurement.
{"formula": "Zr2AuB2", "space_group": "Cmmm", "property": "Bader charges", "method": {"name": "r²SCAN, with Bader's analysis of the density", "program": "our DFT code", "known_error": "In our tests on over 100 crystals, our DFT code's and VASP's mean charges of an element differed by 0.01 e in the median, and by about 0.3 e at most, in perchlorates, where our DFT code's match a calculation with all the electrons."}, "notes": ["A Bader charge is not an oxidation state: in a salt it's usually smaller, and in an alloy it also counts how the atoms share the space.", "Our own script averages the atoms' charges, and gives any maximum of the density on a bond between two like atoms of a non-metal or metalloid to those atoms.", "Electrons between the atoms, as in an electride, count as an atom's unless the density has a maximum there.", "The values leave out spin–orbit coupling."], "values": {"mean_charges_e": {"Zr": 1.65, "Au": -1.25, "B": -1.03}, "mean_basin_volumes_Å3": {"Zr": 13.1, "Au": 24.3, "B": 10.5}}, "structure": {"cell": {"a": 3.137, "b": 13.391, "c": 3.402}, "sites": [["Zr", "4i", 0, 0.1441, 0], ["Au", "2c", 0.5, 0, 0.5], ["B", "4j", 0, 0.2767, 0.5]], "relaxed_in": "r²SCAN", "starting_structure": "a calculated one from the Open Quantum Materials Database"}, "ground_state": {"method": "r²SCAN", "program": "our DFT code", "energy_above_hull_meV_per_atom": 61, "magnetic_order": "none"}, "run_times": {"this_property": ["Our DFT code, r²SCAN single point with Bader charges (5 atoms, 1,296 k-points): 11 s on 4 vCPUs (AMD EPYC)."]}}